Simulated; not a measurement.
{"molecule": "LuS", "what": "The cross section and rate for the ionisation of lutetium monosulfide by electrons, with its polarisability, in the gas", "formula": "LuS", "about": "Each species is calculated as one molecule in vacuum, in its lowest form found. Molecules are chosen to fill series, and some have never been made.", "series": ["The ions of MS, in the gas"], "method": {"structure": "The lowest form found of the neutral, a doublet, from starts that the learned potential OrbMol-v2 proposed. It was relaxed in ωB97X-D3(BJ), in PySCF.", "cross_section": "The binary-encounter-Bethe (BEB) model of Kim and Rudd (Phys. Rev. A 50, 3954), a formula with no fitted constant, on the binding and kinetic energies of Hartree–Fock orbitals from PySCF 2.15.1. Those are in def2-TZVP. The level with the largest share (99%) of the orbital that ωB97X-D3(BJ)'s ion lacks is moved to ωB97M-V's vertical ionisation energy, as is any that lies above that, and the others keep Hartree–Fock's energies, which are often too deep. The rates depend strongly on those levels, so they're rougher than the peak. It's the total over all the ions that a collision gives, but leaves out excitation followed by autoionisation. Orbitals of like energies are listed together. Atoms beyond Ne have that basis uncontracted, and SBKJC core potentials, after Huo and Kim (Chem. Phys. Lett. 319, 576). Ionisation from those cores is left out. Lu has def2's core potential.", "on_G₀W₀'s_levels": "The same sum, on ωB97X-D3(BJ)'s orbitals in that basis, with their binding energies from PySCF's G₀W₀ (density-fitted, by analytic continuation), and with no level moved. Each estimates a band of the photoelectron spectrum, without spin–orbit coupling, though beyond about 20 eV a real band often breaks up into satellites. Levels that DFT puts deeper than 40 eV only keep DFT's energies, and are marked so. A level's make-up is Löwdin's, in the free atoms' orbitals. Each spin has levels of its own, which only roughly stand for the ion's multiplets.", "dipole_and_polarisability": "ωB97M-V without its VV10 term, in PySCF, with all electrons in x2c-TZVPPall and diffuse functions. The polarisability is the electronic part alone, from the dipole in small static fields."}, "checks_against_measurements": ["On 1 measured peak cross section of a transition metal's compound, BEB on Hartree–Fock's levels is off by 0.30 Å² (2.0%), but that is too few to judge. BEB on G₀W₀'s levels is off by 9.7%.", "The rates, and the cross sections away from the peak, aren't checked.", "On 23 measured first photoelectron bands of transition metals' compounds (mostly closed shells), G₀W₀ is off by a mean of 0.25 eV (2.6%) and at most 0.7 eV, which passes the limit of 5% that was set beforehand. Their deeper levels aren't checked.", "On 16 measured polarisabilities (of hydrides, halides, three metallocenes and OsO4), ωB97M-V is off by a mean of 0.31 Å³ (3.6%), which passes the limit of 6% that was set beforehand, as do its trends. It had no case like this one, so this counts as unchecked."], "vertical_ionisation_energy_eV": {"ωB97M-V": 6.89, "PBE0-D3(BJ)": 6.97, "r²SCAN-D4": 6.93, "B2GP-PLYP-D3(BJ)": 6.86, "CCSD(T)": 6.79}, "Hartree–Fock_orbitals_[binding_eV,kinetic_eV,electrons]": [[7.0, 19.9, 1, "moved to the ionisation energy"], [8.5, 21.4, 4], [9.2, 30.0, 1], [9.6, 28.7, 1], [21.8, 30.7, 2], [24.9, 849.5, 14], [39.7, 98.9, 6], [75.2, 103.7, 2], [181.7, 688.8, 10], [369.1, 289.8, 6], [554.5, 230.6, 2]], "BEB_cross_section_Å²": {"8 eV": 0.242, "10 eV": 1.49, "12 eV": 3.12, "15 eV": 5.08, "20 eV": 7.19, "30 eV": 9.26, "50 eV": 10.2, "70 eV": 10.0, "100 eV": 9.23, "200 eV": 7.02, "500 eV": 4.24, "1000 eV": 2.71}, "its_peak": {"eV": 52, "Å²": 10.2}, "BEB_rate_coefficient_for_Maxwellian_electrons_m³_per_s": {"kT = 2 eV": {"value": 1.6e-15, "with_the_methods'_highest_and_lowest_ionisation_energies": [1.6e-15, 1.6e-15]}, "kT = 3 eV": {"value": 8e-15, "with_the_methods'_highest_and_lowest_ionisation_energies": [7.9e-15, 8.1e-15]}, "kT = 5 eV": {"value": 3.3e-14, "with_the_methods'_highest_and_lowest_ionisation_energies": [3.2e-14, 3.3e-14]}, "kT = 10 eV": {"value": 1.1e-13, "with_the_methods'_highest_and_lowest_ionisation_energies": [1.1e-13, 1.1e-13]}}, "on_G₀W₀'s_levels": {"G₀W₀_levels_[binding_eV,kinetic_eV,electrons,make-up]": [[7.1, 26.5, 1, "71% Lu 6s"], [8.4, 24.9, 4, "77% S 3p, 20% Lu 5d"], [8.8, 31.7, 1, "74% S 3p"], [9.2, 31.5, 1, "73% S 3p"], [16.4, 849.2, 10, "100% Lu 4f"], [16.7, 852.6, 4, "100% Lu 4f"], [18.4, 30.5, 2, "82% S 3s"], [36.3, 100.8, 4, "98% Lu 5p"], [36.7, 101.9, 2, "100% Lu 5p"], [67.7, 107.5, 2, "99% Lu 5s", "DFT's"], [157.4, 696.6, 10, "100% Lu 4d", "DFT's"], [334.2, 287.2, 6, "100% Lu 4p", "DFT's"], [514.0, 231.0, 2, "100% Lu 4s", "DFT's"]], "BEB_cross_section_Å²": {"8 eV": 0.155, "10 eV": 1.44, "12 eV": 2.98, "15 eV": 4.85, "20 eV": 7.0, "30 eV": 9.33, "50 eV": 10.6, "70 eV": 10.5, "100 eV": 9.81, "200 eV": 7.68, "500 eV": 4.81, "1000 eV": 3.16}, "its_peak": {"eV": 56, "Å²": 10.6}, "BEB_rate_coefficient_for_Maxwellian_electrons_m³_per_s": {"kT = 2 eV": 1.5e-15, "kT = 3 eV": 7.6e-15, "kT = 5 eV": 3.2e-14, "kT = 10 eV": 1.1e-13}, "agreement": "Its first level, at 7.09 eV, is 3% above ωB97M-V's vertical ionisation energy without its spin–orbit shift. Its peak is 4% above that on Hartree–Fock's levels, and its rate at kT = 3 eV is 5% below theirs."}, "in_ωB97M-V": {"dipole_moment_D": 6.64, "mean_polarisability_Å³": 18.7}, "atoms_in_ωB97X-D3(BJ)_Å": "Lu 0.000 0.000 0.000; S -1.756 0.586 1.255", "run_times": ["ωB97X-D3(BJ) relaxations of a neutral species, with its vibrations, and its single points in four functionals and with spin–orbit coupling, and its ions at that structure, its Hartree–Fock orbitals and its dipole in small fields, in PySCF (2 atoms): 471 s on 4 vCPUs (AMD EPYC).", "ωB97X-D3(BJ) single points of a neutral and its cation, with the neutral's Hartree–Fock orbitals and G0W0 levels, in PySCF (2 atoms): 77 s on 4 vCPUs (AMD EPYC)."]}